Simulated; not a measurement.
{"film": "amorphous In–Ga–Zn oxide (In:Ga:Zn = 1:1:4)", "defect": "one N in place of an O", "series": "N atoms in place of O in amorphous In–Ga–Zn oxide (In:Ga:Zn = 1:1:4), from site to site", "method": "Plane-wave PAW DFT in our DFT code, at the one k-point (¼, ¼, ¼) and at the film's own fixed lattice. r²SCAN found the structures, with the middle of a smooth cutoff at 330 eV in the searches and then at 540 eV. HSE06, DD-PBE0 and HISS are single points at those structures, at 510 eV. DD-PBE0 has 1/ε∞ = 0.272 of exact exchange, by the film's calculated ε∞, and HISS is a double range-separated hybrid. An even number of electrons was relaxed without spin, and then tested for a lower magnetic state in r²SCAN, but not in the hybrids. \"HSE06, relaxed\" is no single point, but has each structure converged again in HSE06. At each charge DFT relaxed starting structures about the site. Where a first round of those gave a form of the wanted sort, with an even number of electrons, a learned potential proposed more. The lowest form of that sort was taken, which needn't be the lowest in the cell. Where hops were searched, it then settled, step by step, into any lower minimum that it reaches with its charge kept, either over less than 0.2 eV or, if that minimum is no hop away, by a way no higher than its lowest hop. The film wasn't annealed about it. At −1 it's the ion N³⁻ at the chosen O's site, or within 2.5 Å of it. At 0 that N has one hole, and at +1 it's bonded to a neighbouring O, wherever the two then lie. A lone N with two holes, or one that is bonded to several O, wasn't searched. A single hole counts as trapped if two atoms have at least 0.45 of its spin in r²SCAN, by Hirshfeld's moments. r²SCAN tends to spread a hole, and to distort the film too little about it. It may find none where a hybrid would, and the hybrids' single points may bind one too weakly. That, or a missed form, would make the correlation energy U too low. A formation energy has the Fermi level at the same method's conduction edge, counts N from ½N₂ and O from ½O₂ at rest, and has Kumagai and Oba's correction for a charge's images. A level (q/q′) is the Fermi level at which those charges' lowest forms tie. Unless they say otherwise, levels are counted from the same method's conduction edge in the perfect cell, with its atoms at rest, so a positive one is in the band. The valence edge is that cell's highest filled level, and a level under it means that the holes would rather be in the band. Two charges' forms may lie at different places, and what is calculated from both then includes the energy of that move. The edges are from a 2×2×2 mesh through Γ. Electrons that spread over more than a quarter of the atoms are the band's, and give no value. Atoms' charges and spins, lengths and harmonic wavenumbers are r²SCAN's, the last with all but the defect's own atoms held. A free energy adds the ideal gases, those atoms' modes and an O₂'s spin states, less the chosen O's three modes for each O of the film that those atoms include or replace, and no other change in the film's vibrations or edges. To see whether the glass itself had relaxed, each of r²SCAN's forms was undone and relaxed, which can miss a gain. A form one hop away wasn't, and may include one. It's the end of a hop that was recorded, and others may end lower. In, Ga and Zn count as bonded to O, F or N within 2.65, 2.35 and 2.5 Å, and to Cl within 0.35 more. Two anions are bonded within 2.1 Å, or 2.3 with Cl. A metal's count of O leaves out an added O₂. Its bond to O is broken or made if it passes that length by 0.15 Å on both sides. Coordinates are in Å from the middle of the defect's anions, or from the O that has most of a lone hole, as are a form's distances to the chosen site and to other forms. The film's change leaves out any atom that is added or taken out, with its bonds.", "film's_making": "The film is modelled by 6 cubic, periodic and stoichiometric cells of 156 atoms, with no surface and no hydrogen of their own. A learned potential cooled each from a melt, at 10 K/ps from 1,900 to 700 K, at no pressure. 2 more of this film's cells were dropped for beginning to crystallise. r²SCAN relaxed the cells to zero pressure, though a cube keeps a shear stress of about 1 GPa, and aged them: it put a vacancy (neutral, and +2) or a proton at each O, or a hydride beside each metal atom, relaxed, undid that and relaxed again, and kept any form that was over 0.04 eV lower with no O–O or metal–metal bond. A wider search can still find lower ones. A sputtered or ALD film isn't made so, and its structure may differ.", "known_errors": "At 30 sites of ten such defects in three compositions, r²SCAN's search was repeated with up to twice the starts and other random shakes. Of their 55 forms, 51 kept their energy within 0.05 eV. The other four differed by 0.3 to 0.5 eV (20 to 35% of r²SCAN's mean gap), two each way, so a search can miss a lower form. In cells four times as large, relaxed again in r²SCAN at the lower cutoff and with no new search, 55 formation energies moved by 0.13 eV, and 39 levels by 0.12 (root mean squares; both about 9% of that gap). Those of charged added O, of two holes and of two trapped electrons moved by up to 0.5. At the same structures, 16 r²SCAN levels differed in VASP by 0.04 eV, and 47 formation energies by 0.08 (root mean squares; 3 and 6% of that gap). From each method's conduction edge, 27 two-electron levels of added O, and of N, F or Cl in an O's place, lay on average 0.60 eV higher in r²SCAN than in the RPA with G₀W₀'s edge, and 0.42 higher in HSE06 (20 and 14% of G₀W₀'s gap). DD-PBE0's and HISS's differed from the RPA's by 2 and 4% of it (root mean squares).", "lab_check": "No energy or level of this defect in an amorphous film was compared with a measurement, so those and their trends with composition are unchecked. In crystals, the enthalpies of making Zn₃N₂, GaN and InN from their metals' oxides and N₂, with O₂ given off, were compared with measured ones, at 298 K and with r²SCAN's harmonic modes. HSE06's were 8% too low (0.39 eV for each N; a root mean square), which misses our bar of 0.2 eV, DD-PBE0's 8%, r²SCAN's 6% and HISS's 3%. HSE06's changes between metals were off by 22% of the measured changes, within our bar of 50%. In crystalline ZnO, the (0/−1) level's depth under the conduction edge was compared with a measured optical threshold. HSE06's was 45% too shallow (0.95 eV), which misses our bar of 0.3 eV, r²SCAN's 72%, DD-PBE0's 30% and HISS's 27%, though a threshold can overstate a level's depth. There HSE06 puts most of the neutral form's hole on N, as is observed. The level's change between oxides is unchecked. HSE06's gap of amorphous InGaZnO₄ is 21% under measured ones, and DD-PBE0's and HISS's are 8 to 9% over.", "cell": {"atoms": "In12 Ga12 Zn48 O84", "side_Å": 12.43, "film's_density_g/cm³": 5.7}, "site": "cell 2, site 110 (Zn4), an O that was chosen at random, apart from its cell's others", "that_O_in_the_perfect_film": {"its_metals_(and_how_many_O_each_has)": "Zn at 1.94 Å (4 O), Zn at 1.99 Å (4 O), Zn at 2.01 Å (4 O), Zn at 2.02 Å (4 O)", "Bader_charge_e": -1.28, "electron's_potential_energy_over_the_mean_at_O_eV": -0.15, "atoms_within_3.5_Å_of_it_xyz": "O 0.00 0.00 0.00; Zn -1.61 0.91 -0.59; Zn 1.94 0.47 0.02; Zn 0.18 -1.94 -0.51; Zn -0.02 -0.38 1.98; O 0.61 -2.25 1.49; O -1.85 -1.13 2.21; O -1.14 2.09 -2.13; O 2.26 2.08 -1.03; O 2.55 0.97 1.78; O -1.51 -2.95 -0.45; O -3.37 -0.03 -0.30"}, "cell's_gap_eV": {"r²SCAN": 1.26, "HSE06": 2.4, "DD-PBE0": 3.3, "HISS": 3.3, "HSE06, relaxed": 2.43}, "calculated_static_permittivity_in_the_correction": 12.2, "charges": [{"charge": "+1", "starting_structures": "42, of which 1 shared their charge with a band, or had no bond to hold it", "it_is": "N bonded to an O", "bonds": ["O–N at 1.533 Å"], "its_anions": [{"atom": "O", "its_metals_(and_how_many_O_each_has)": "Zn at 1.89 Å (3 O), In at 2.17 Å (5 O)", "Bader_charge_e": -0.89}, {"atom": "N", "its_metals_(and_how_many_O_each_has)": "Zn at 1.93 Å (3 O), Zn at 2.00 Å (3 O), Zn at 2.02 Å (3 O), Zn at 2.49 Å (3 O)", "Bader_charge_e": -0.87}], "from_the_chosen_site_Å": 0.94, "film's_change": {"furthest_move": "O by 1.74 Å", "move_over_0.5_Å": "4 O and 3 Zn", "bonds_broken": "6 Zn–O", "bonds_made": "4 Zn–O"}, "atoms_within_3.5_Å_xyz": "O 0.45 0.57 -0.23; N -0.45 -0.57 0.23; Zn 2.01 -0.25 0.47; Zn -2.20 0.07 -0.28; Zn -0.42 -1.00 2.19; Zn -0.13 -2.49 -0.31; In 0.29 1.67 -2.10; O -1.81 1.25 -1.86; O 0.28 -2.87 1.71; O 2.57 0.34 2.15; O 3.08 -1.20 -0.75; O 0.43 2.54 2.30", "its_own_atoms'_wavenumbers_cm⁻¹": [754, 590, 559, 466, 328, 206], "highest_filled_Kohn–Sham_level,_where_it's_over_the_valence_edge_and_lies_at_the_defect,_from_the_conduction_edge_eV": {"r²SCAN": -1.0, "HSE06": -2.05, "DD-PBE0": -2.94, "HISS": -2.93, "HSE06, relaxed": -1.9}, "formation_energy_eV": {"r²SCAN": 5.16, "HSE06": 5.28, "DD-PBE0": 5.67, "HISS": 5.66, "HSE06, relaxed": 5.28}, "of_which_the_images'_correction_in_r²SCAN_eV": 0.1, "to_add_for_a_free_energy_eV": {"against": "1 bar of N₂ and 0.2 bar of O₂"}}, {"charge": "0", "starting_structures": "7, of which 1 shared their charge with a band, or had no bond to hold it", "its_anions": [{"atom": "N", "its_metals_(and_how_many_O_each_has)": "Zn at 1.94 Å (3 O), Zn at 1.97 Å (3 O), Zn at 1.99 Å (3 O), Zn at 2.02 Å (3 O)", "Bader_charge_e": -1.24, "spin": 0.56}], "atoms_with_at_least_0.1_of_the_hole's_spin": [{"atom": "N", "its_metals_(and_how_many_O_each_has)": "Zn at 1.94 Å (3 O), Zn at 1.97 Å (3 O), Zn at 1.99 Å (3 O), Zn at 2.02 Å (3 O)", "Bader_charge_e": -1.24, "spin": 0.56, "is_the_defect's_own_atom": true}], "from_the_chosen_site_Å": 0.04, "film's_change": {"furthest_move": "Zn by 0.12 Å"}, "atoms_within_3.5_Å_xyz": "N 0.00 0.00 0.00; Zn -1.64 0.89 -0.52; Zn 0.18 -1.87 -0.58; Zn 1.94 0.45 0.10; Zn -0.04 -0.30 1.99; O 0.60 -2.18 1.49; O -1.85 -1.10 2.24; O -1.16 2.09 -2.07; O 2.24 2.05 -0.97; O -1.48 -2.94 -0.44; O 2.63 1.05 1.81; O -3.44 0.00 -0.25", "formation_energy_eV": {"r²SCAN": 4.29, "HSE06": 4.53, "DD-PBE0": 4.56, "HISS": 4.7, "HSE06, relaxed": 4.52}}, {"charge": "−1", "starting_structures": "22", "it_is": "a nitride ion", "its_anions": [{"atom": "N", "its_metals_(and_how_many_O_each_has)": "Zn at 1.89 Å (3 O), Zn at 1.93 Å (3 O), Zn at 1.94 Å (3 O), Zn at 1.95 Å (3 O)", "Bader_charge_e": -1.51}], "from_the_chosen_site_Å": 0.05, "film's_change": {"furthest_move": "O by 0.19 Å"}, "atoms_within_3.5_Å_xyz": "N 0.00 0.00 0.00; Zn -1.57 0.91 -0.52; Zn 1.87 0.47 0.04; Zn 0.12 -1.86 -0.54; Zn -0.10 -0.37 1.91; O 0.61 -2.32 1.57; O -1.88 -1.22 2.27; O -1.19 2.15 -2.14; O 2.32 2.06 -1.04; O 2.67 1.07 1.76; O -1.53 -3.00 -0.41; O -3.42 -0.02 -0.26", "its_own_atoms'_wavenumbers_cm⁻¹": [678, 532, 476], "highest_filled_Kohn–Sham_level,_where_it's_over_the_valence_edge_and_lies_at_the_defect,_from_the_conduction_edge_eV": {"r²SCAN": -0.27, "HSE06": -1.21, "DD-PBE0": -2.08, "HISS": -1.96, "HSE06, relaxed": -1.25}, "formation_energy_eV": {"r²SCAN": 3.95, "HSE06": 3.8, "DD-PBE0": 3.45, "HISS": 3.65, "HSE06, relaxed": 3.78}, "of_which_the_images'_correction_in_r²SCAN_eV": 0.13, "to_add_for_a_free_energy_eV": {"against": "1 bar of N₂ and 0.2 bar of O₂", "100 °C": -0.04}}], "between_the_charges'_forms_in_r²SCAN_Å": {"+1 and 0": 0.9, "+1 and −1": 0.9, "0 and −1": 0.0}, "levels_from_the_conduction_edge_eV": {"(+1/−1)": {"r²SCAN": -0.6, "HSE06": -0.74, "DD-PBE0": -1.11, "HISS": -1.0, "HSE06, relaxed": -0.75}, "(+1/0)": {"r²SCAN": -0.88, "HSE06": -0.75, "DD-PBE0": -1.11, "HISS": -0.96, "HSE06, relaxed": -0.76}, "(0/−1)": {"r²SCAN": -0.33, "HSE06": -0.73, "DD-PBE0": -1.11, "HISS": -1.05, "HSE06, relaxed": -0.74}}, "those_levels_over_the_valence_edge_eV": {"(+1/−1)": {"r²SCAN": 0.65, "HSE06": 1.66, "DD-PBE0": 2.19, "HISS": 2.29, "HSE06, relaxed": 1.68}, "(+1/0)": {"r²SCAN": 0.38, "HSE06": 1.65, "DD-PBE0": 2.19, "HISS": 2.34, "HSE06, relaxed": 1.67}, "(0/−1)": {"r²SCAN": 0.92, "HSE06": 1.66, "DD-PBE0": 2.19, "HISS": 2.25, "HSE06, relaxed": 1.69}}, "correlation_energy_U,_the_second_electron's_level_less_the_first's_eV": {"r²SCAN": 0.54, "HSE06": 0.02, "DD-PBE0": 0.0, "HISS": -0.09, "HSE06, relaxed": 0.02}, "stablest_of_these_charges_at_the_conduction_edge,_before_any_hop": {"r²SCAN": "−1", "HSE06": "−1", "DD-PBE0": "−1", "HISS": "−1", "HSE06, relaxed": "−1"}, "those_methods_agree_on_it": true, "notes": ["At charge +1, the film doesn't go back once the defect is undone, but in r²SCAN stays 0.05 eV over where it began.", "At charge −1, in r²SCAN, the highest filled level lies over the conduction edge or within 0.3 eV of it, so in a larger cell the band may take its electrons."], "note_on_the_runs": "A run of rough relaxations has up to four, with the time of all and the steps of the longest.", "run_times": ["rough r²SCAN relaxations of a search, in our DFT code, 34 runs (156 atoms): 50 to 1,480 s each on 4 vCPUs (AMD EPYC, Intel Xeon).", "relaxations with a learned potential, and not DFT, 2 runs (156 atoms): 6 to 7 s each on one shared H100.", "r²SCAN relaxation and single point, in our DFT code, 5 runs (156 atoms): 179 to 424 s each on 8 vCPUs (AMD EPYC, Intel Xeon).", "single points in HSE06, DD-PBE0, HISS, with the search for lower states, in our DFT code, 3 runs (156 atoms): 39 to 91 s each on one H100.", "HSE06 relaxation and single point, in our DFT code, 3 runs (156 atoms): 21 to 42 s each on one H100.", "r²SCAN force constants by finite differences, in our DFT code, 3 runs (156 atoms): 259 to 1,067 s each on 8 vCPUs (AMD EPYC, Intel Xeon).", "the molecule N₂ in each method, with its modes, in our DFT code (2 atoms): 216 s on 8 vCPUs (Intel Xeon).", "the molecule O₂ in each method, in our DFT code (2 atoms): 50 s on one H200.", "rough r²SCAN relaxations of a search, in our DFT code (156 atoms): 28 s on 8 vCPUs (AMD EPYC).", "single points in HSE06, DD-PBE0, HISS, with the search for lower states, in our DFT code (156 atoms): 35 s on one H200.", "HSE06 relaxation and single point, in our DFT code (156 atoms): 18 s on one H200.", "single points in r²SCAN, HSE06, DD-PBE0, HISS, with the search for lower states, in our DFT code (156 atoms): 108 s on one H200.", "single points in HSE06, with the search for lower states, in our DFT code (156 atoms): 43 s on one H200."]}